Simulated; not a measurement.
{"formula": "Ca2NiRuO6", "space_group": "C2/m", "property": "surface energy and band edges", "of": {"face": "(2 0 -1)", "termination": "half a plane of O, with half a plane of Ru at 0.65 Å, half a plane of O at 1.31 Å and Ca at 1.84 Å beneath it as cut"}, "method": {"name": "r²SCAN on a slab, with HSE06 for the band edges that are marked so", "program": "dft", "known_error": "Magnets with a gap are untested, and on ten faces of other crystals ionisation energies were on average 0.8 eV too low in r²SCAN and 0.4 eV off in HSE06, and up to 1.7 and 1.1 too low."}, "notes": ["The slab was started in the crystal's magnetic order, and no other was tried at the face.", "The band edges are the crystal's own, and leave out the face's states in the gap.", "The moments are sizes, for each element's outermost atoms, however deep those lie. Each is within a sphere whose radius is about 0.4 of its atom's shortest bond, so a change in that bond at the face changes the value by that alone.", "The cut isn't flat, but goes round some atoms.", "The cut breaks 12.1 Ca–O (2.27 to 2.71 Å), 8.0 Ru–O (1.95 Å) and 4.0 Ni–O (2.08 Å) bonds per nm², for the two new faces together.", "The slab's atoms weren't shaken in DFT, so any distortion that orders the orbitals at the face may have been missed. In our tests with a U on six faces whose ions have a choice of orbitals, shaking lowered two surface energies, by 12 and 23%.", "The slab is bare and stoichiometric. A learned potential (PET-OMat) chose its cut and starting positions, from which r²SCAN relaxed it, with its middle held. A reconstruction may have been missed.", "The remaining notes are on the crystal's structure and ground state.", "r²SCAN can choose the wrong magnetic order, or give one to a crystal that really has none."], "caution": "Some of these results are doubtful; see the notes after them.", "structure": {"cell": {"a": 9.472, "b": 5.296, "c": 5.359, "beta": 125.02}, "sites": [["Ca", "4i", 0.2518, 0, 0.7355], ["Ni", "2a", 0, 0, 0], ["Ru", "2d", 0, 0.5, 0.5], ["O", "4i", 0.2602, 0, 0.1678], ["O", "8j", 0.0529, 0.2469, 0.3004]], "relaxed_in": "r²SCAN", "starting_structure": "a calculated one from the Alexandria database", "slab": {"atoms": 100, "thickness_A": 22.1, "surface_cell": {"a": 5.3, "b": 9.38, "gamma": 90.0}}}, "values": {"surface_energy_J_per_m2": null, "ionisation_energy_eV": 5.71, "electron_affinity_eV": 5.48, "ionisation_energy_hse06_eV": 6.75, "electron_affinity_hse06_eV": 5.66, "gap_at_face_eV": 0.12, "filled_surface_states_above_valence_top_eV": 0.11, "tensile_surface_stress_averaged_over_directions_N_per_m": -1.1, "outer_atoms_move_out_from_slab_middle_A": {"O": -0.14}, "moment_within_spheres_of_topmost_atoms_μB": {"Ru": 0.76, "Ni": {"least": 0.72, "greatest": 1.52}}, "their_moment_within_spheres_in_the_crystal_μB": {"Ru": 1.38, "Ni": 1.04}}, "ground_state": {"method": "r²SCAN", "program": "dft", "energy_above_hull_meV_per_atom": 31, "magnetic_order": "antiferromagnetic"}, "notes_on_the_results": {"notes": ["Relaxed in a learned potential, the crystal would itself distort in this face's cell. That may have lowered the surface energy by up to 0.18 J/m², so it isn't given as a value. The slab's free planes may have distorted too, so its other values are less sure.", "Relaxing moves O atoms by up to 2.0 Å, so the values are of a face that has rearranged, and may no longer end as it was cut.", "In r²SCAN+U (U = 2.4 eV on Ni) the crystal is a metal. Here it's relaxed and cut without the U, which our slabs keep only for closed shells, or for magnets with a clear gap. The slab's d or f electrons may still have settled in other orbitals than the crystal's, which isn't checked directly.", "The remaining notes are on the crystal's structure and ground state.", "Without a U, the gap in r²SCAN of a compound with moments on an open d shell can be several times too narrow.", "The ground state leaves out spin–orbit coupling, which is strong on Ru, and can change or remove the moments, and with them the order and any gap."]}, "run_times": {"this_property": ["The learned potential PET-OMat, first guess at the structure, which DFT may not use (20 atoms): 8 s on 4 vCPUs (Intel Xeon).", "The learned potential PET-OMat, screening and relaxations of candidate slabs, 5 runs: from 86 s (at most 96 atoms, 1 face) to 9.5 min (at most 200 atoms, 3 faces) on 16 vCPUs, summing to 23 min.", "r²SCAN relaxation in a fixed cell, 10 runs (spin-polarised, cell with vacuum): from 1.7 min (60 atoms, 15 k-points, 7 steps) to 9.1 min (100 atoms, 28 k-points, 6 steps) on 16 vCPUs (AMD EPYC), summing to 43 min.", "r²SCAN single point, 19 runs (spin-polarised): from 12 s (20 atoms, 144 k-points) to 12 min (100 atoms, 66 k-points, cell with vacuum) on 16 vCPUs, summing to 56 min.", "r²SCAN single point with band energies, 4 runs (spin-polarised): from 8 s (20 atoms, 96 k-points, bands at 1 k-point) to 16 min (120 atoms, 48 k-points, bands at 17 k-points, cell with vacuum) on 16 vCPUs, summing to 28 min.", "r²SCAN single point with band energies (20 atoms, 32 k-points, bands at 1 k-point, spin-polarised): 17 s on 4 vCPUs (Intel Xeon).", "HSE06 single point with band energies (20 atoms, 32 k-points, bands at 3 k-points, spin-polarised): 52 s on 16 vCPUs (AMD EPYC).", "HSE06 single point, 4 runs (spin-polarised, cell with vacuum): from 8.1 min (60 atoms, 8 k-points) to 18 min (60 atoms, 12 k-points) on 16 vCPUs (AMD EPYC), summing to 51 min.", "Together these used 54 vCPU-hours.", "These runs were for 4 cuts of its faces together."]}}